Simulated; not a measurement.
{"series": "Core levels of the products of the adsorption of the compounds MF4 on bare NiSi(010), in the setting Pnma, whose b is the shortest axis", "what_changes": "the central atom M", "about": "These values are gathered from the members' own records, and the series may have further members that aren't given here. A pair of members is compared in the methods that have both. The methods disagree on it if two put it in opposite orders, each by more than any stated margin, and it's otherwise too close to tell if one is within that margin. Signs are counted likewise. A percentage is null where the mean size is within the margin. Agreement between methods doesn't show that they're right.", "quantities": [{"quantity": "shift of the named atom's line from the free molecule's, in eV", "methods_and_checks": ["Plane-wave PAW DFT in VASP 6.6.1, as the difference of total energies with and without a core hole, corrected on a surface for the hole's periodic images. Each functional takes the same structure, which r²SCAN+rVV10 in our DFT code relaxed, mostly from a learned potential's proposal. Each element's binding energies are tied to one measured line, so the functionals' agreement on their size shows little, and it's their changes between members that test them. The runs have a frozen core, and on our test molecules r²SCAN's 2p shifts of Al, Si, P and S were on average 6 to 7% larger than all-electron PySCF's, by up to 0.6 eV, and some metals' were off by as large a share or more. A small shift whose initial- and final-state parts nearly cancel can be off by a larger one. A member with unlike atoms of an element gives the sort that its note names. Unless the quantity names an element, that atom can be of another element from one member to the next, as the one that binds comes first. Outside metals each face has its own zero, its vacuum level, so a change of binding energy between faces includes that of their potentials, and spectra wouldn't show it as it stands. Members can differ in their site and coverage, and their own records have the known errors."], "members": [{"member": "SiF4", "note": "2p3/2 of Si in F3Si, bonded to 3 F, and to Si of the surface; counted from free SiF4's Si bonded to 4 F; its sort is unchecked against measurements", "r²SCAN": -4.86, "RPBE": -4.84, "PBEsol": -4.75}, {"member": "SF4", "note": "2p3/2 of S in F2S, bonded to 2 F, and to Ni of the surface; counted from free SF4's S bonded to 4 F; its sort is unchecked against measurements", "r²SCAN": -7.82, "RPBE": -7.69, "PBEsol": -7.5}], "agreement": {"margin": 0.1, "all methods": {"on_each_member's_sign": {"agree": 2, "disagree": 0}, "on_each_pair's_order": {"agree": 1, "disagree": 0}}, "RPBE against r²SCAN": {"on_each_member's_sign": {"agree": 2, "disagree": 0}, "on_each_pair's_order": {"agree": 1, "disagree": 0}, "mean_difference": 0.075, "mean_absolute_difference_as_percent_of_the_mean_size": 1.2, "mean_absolute_difference_in_changes_between_members_as_percent_of_their_mean_size": 3.7}, "PBEsol against r²SCAN": {"on_each_member's_sign": {"agree": 2, "disagree": 0}, "on_each_pair's_order": {"agree": 1, "disagree": 0}, "mean_difference": 0.215, "mean_absolute_difference_as_percent_of_the_mean_size": 3.4, "mean_absolute_difference_in_changes_between_members_as_percent_of_their_mean_size": 7.1}}}, {"quantity": "F 1s binding energy from the Fermi level, in eV", "methods_and_checks": ["Plane-wave PAW DFT in VASP 6.6.1, as the difference of total energies with and without a core hole, corrected on a surface for the hole's periodic images. Each functional takes the same structure, which r²SCAN+rVV10 in our DFT code relaxed, mostly from a learned potential's proposal. Each element's binding energies are tied to one measured line, so the functionals' agreement on their size shows little, and it's their changes between members that test them. The runs have a frozen core, and on our test molecules r²SCAN's 2p shifts of Al, Si, P and S were on average 6 to 7% larger than all-electron PySCF's, by up to 0.6 eV, and some metals' were off by as large a share or more. A small shift whose initial- and final-state parts nearly cancel can be off by a larger one. A member with unlike atoms of an element gives the sort that its note names. Unless the quantity names an element, that atom can be of another element from one member to the next, as the one that binds comes first. Outside metals each face has its own zero, its vacuum level, so a change of binding energy between faces includes that of their potentials, and spectra wouldn't show it as it stands. Members can differ in their site and coverage, and their own records have the known errors."], "members": [{"member": "SiF4", "note": "1s of F, bonded to Si of the surface; its sort is unchecked against measurements", "r²SCAN": 685.07, "RPBE": 685.0, "PBEsol": 685.06}, {"member": "SF4", "note": "1s of F, bonded to Si of the surface; its sort is unchecked against measurements", "r²SCAN": 685.0, "RPBE": 684.95, "PBEsol": 685.02}], "agreement": {"margin": 0.1, "all methods": {"on_each_member's_sign": {"agree": 2, "disagree": 0}, "on_each_pair's_order": {"agree": 0, "disagree": 0, "too_close_to_tell": 1}}, "RPBE against r²SCAN": {"on_each_member's_sign": {"agree": 2, "disagree": 0}, "on_each_pair's_order": {"agree": 0, "disagree": 0, "too_close_to_tell": 1}, "mean_difference": -0.06, "mean_absolute_difference_as_percent_of_the_mean_size": 0.0, "mean_absolute_difference_in_changes_between_members_as_percent_of_their_mean_size": null}, "PBEsol against r²SCAN": {"on_each_member's_sign": {"agree": 2, "disagree": 0}, "on_each_pair's_order": {"agree": 0, "disagree": 0, "too_close_to_tell": 1}, "mean_difference": 0.005, "mean_absolute_difference_as_percent_of_the_mean_size": 0.0, "mean_absolute_difference_in_changes_between_members_as_percent_of_their_mean_size": null}}}, {"quantity": "shift from the substrate's own line, of a surface atom that the species has changed, in eV", "methods_and_checks": ["Plane-wave PAW DFT in VASP 6.6.1, as the difference of total energies with and without a core hole, corrected on a surface for the hole's periodic images. Each functional takes the same structure, which r²SCAN+rVV10 in our DFT code relaxed, mostly from a learned potential's proposal. Each element's binding energies are tied to one measured line, so the functionals' agreement on their size shows little, and it's their changes between members that test them. The runs have a frozen core, and on our test molecules r²SCAN's 2p shifts of Al, Si, P and S were on average 6 to 7% larger than all-electron PySCF's, by up to 0.6 eV, and some metals' were off by as large a share or more. A small shift whose initial- and final-state parts nearly cancel can be off by a larger one. A member with unlike atoms of an element gives the sort that its note names. Unless the quantity names an element, that atom can be of another element from one member to the next, as the one that binds comes first. Outside metals each face has its own zero, its vacuum level, so a change of binding energy between faces includes that of their potentials, and spectra wouldn't show it as it stands. Members can differ in their site and coverage, and their own records have the known errors."], "members": [{"member": "SiF4", "note": "2p3/2 of surface Si bonded to 4 Ni and Si, and to F of the species; its sort is unchecked against measurements", "r²SCAN": 0.51, "RPBE": 0.44, "PBEsol": 0.44}, {"member": "SF4", "note": "2p3/2 of surface Ni bonded to 4 Si, and to S of the species; its sort is unchecked against measurements", "r²SCAN": -0.19, "RPBE": -0.19, "PBEsol": -0.19}], "agreement": {"margin": 0.1, "all methods": {"on_each_member's_sign": {"agree": 2, "disagree": 0}, "on_each_pair's_order": {"agree": 1, "disagree": 0}}, "RPBE against r²SCAN": {"on_each_member's_sign": {"agree": 2, "disagree": 0}, "on_each_pair's_order": {"agree": 1, "disagree": 0}, "mean_difference": -0.035, "mean_absolute_difference_as_percent_of_the_mean_size": 10.0, "mean_absolute_difference_in_changes_between_members_as_percent_of_their_mean_size": 10.0}, "PBEsol against r²SCAN": {"on_each_member's_sign": {"agree": 2, "disagree": 0}, "on_each_pair's_order": {"agree": 1, "disagree": 0}, "mean_difference": -0.035, "mean_absolute_difference_as_percent_of_the_mean_size": 10.0, "mean_absolute_difference_in_changes_between_members_as_percent_of_their_mean_size": 10.0}}}]}